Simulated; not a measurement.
{"property": "migration barrier of a dopant or an impurity", "host": "ZnTe", "host_structure": "zinc-blende", "guest": "Cl", "defect": "interstitial Cl", "charge": 1, "unpaired_electrons": 0, "choice_of_charge": "A rough first look in r²SCAN tried the charges +1 and −1. This one was taken as the lowest of those over part of the gap. It needn't be the stable one at a given Fermi level.", "definition": "The highest point of the lowest path that was found on which the guest can travel without end in at least one direction, counted from the defect's lowest form (a form is a relaxed local minimum), at a fixed charge and spin. As for diffusion in equilibrium, the path needn't pass through that form, though a guest that starts there has to get out of it first. The guest may take a host atom's site while that atom stays beside it (within 3.3 Å for the lowest form, unless the path has a lower one, and about 4.7 Å on the way, or 0.3 Å more in the larger cell). It leaves out the energy to form the defect, and any trapping at others.", "method": "Plane-wave PAW DFT in our DFT code, on the host's r²SCAN lattice, with the supercell fixed and all atoms free. Forms were relaxed from many starts and joined by climbing-image elastic bands, in r²SCAN at 420 eV, in 64 sites with 2×2×2 k-points. The search then went on from its low forms and hops in 128 sites with one mean-value k-point. In all it took 59 relaxations and 35 bands in r²SCAN. r²SCAN's barrier is from single points on the deciding structures, at 520 eV with 2×2×2 k-points. HSE06's adds to each of those the change from r²SCAN to HSE06 in the 64-site cell, where both relaxed the forms and the bands. HSE06 had no search of its own. The barrier has no spin polarisation. Single points at 420 eV, with the searches' k-points, then tested the lowest form and the highest saddle against r²SCAN's triplet and, if that lay under 2.5 eV above, against a start with opposite spins. Warnings about magnetism can come from those. A charged cell has a uniform background, and no correction, which would nearly cancel in a barrier. There is no zero-point, thermal, spin–orbit or added dispersion term.", "known_errors": "Against measured barriers of interstitials, r²SCAN missed 13 in covalent semiconductors, mostly silicon, by 0.11 eV on average (at worst 0.75 too low); 5 of H, Li and He in TiO₂, SnO₂ and In₂O₃ by 0.42 eV on average (at worst 1.15 too low); and 10 loosely measured ones, most in nitrides, by 0.43 eV on average (at worst 1.15 too low). HSE06 did about as well. None was of a halogen or in HfO₂, ZrO₂ or Al₂O₃, and a measured barrier can include trapping or be along a harder direction. The search can miss a lower form or path. A second one, with other random starts and twice the effort, moved 3 of 97 barriers by over 0.1 eV. VASP, on the same structures, came within 0.02 eV of 18 r²SCAN barriers of closed-shell defects in hosts with a gap, on average, and 0.11 at worst.", "doubts": ["Some of these results are doubtful; see the notes after them."], "migration_barrier_eV": {"r2SCAN": 0.57, "HSE06": 0.56}, "r2SCAN_barrier_is_for_travel": "in all three dimensions, to within about 0.05 eV", "directions": {"about": "These are r²SCAN's as relaxed, and those by extent count from form A. Directions and planes are in the conventional cell, and stand for their equivalents, which together may span more dimensions than one path does. All but the lowest had a lighter search, and so are upper bounds.", "r2SCAN_barriers_by_extent_of_travel_eV": {"in all three dimensions": 0.72}}, "path": {"about": "Structures and energies here are r²SCAN's as relaxed, before the final single points, and energies count from form A. A letter stands for all of a form's copies by symmetry, and a hop may be taken either way. Up to five of the lowest forms are listed, with those on the path. Other atoms than those named may lie well off their sites. A hop's end can differ from its form's energy, since with few k-points the copies do, and since nearly alike structures count as one form.", "forms": {"A": {"r2SCAN_energy_eV": 0.0, "is": "Cl between the sites. Nearest to the guest are 1 Zn at 2.33 Å and 1 Te at 2.50 Å."}, "B": {"r2SCAN_energy_eV": 0.19, "is": "Cl between the sites. Nearest to the guest are 1 Zn at 2.34 Å and 1 Te at 2.50 Å."}, "C": {"r2SCAN_energy_eV": 1.31, "is": "Cl between the sites. Nearest to the guest are 4 Zn at 2.51 to 2.60 Å."}}, "hops": [{"hop": 1, "between": ["B", "B"], "largest_moves": "Cl by 1.7 Å", "r2SCAN_energies_along_it_eV": [0.35, 0.41, 0.33, 0.22, 0.19]}, {"hop": 2, "between": ["B", "A"], "largest_moves": "Te by 1.4 Å and Cl by 1.3 Å", "r2SCAN_energies_along_it_eV": [0.19, 0.24, 0.21, 0.51, 0.75, 0.51, 0.27, 0.24, 0.2], "is_the_highest": true}, {"hop": 3, "between": ["A", "A"], "largest_moves": "Zn by 1.2 Å and Cl by 1.2 Å", "r2SCAN_energies_along_it_eV": [0.0, 0.17, 0.33, 0.27, 0.05, 0.0]}], "a_sequence_of_hops_that_repeats": [1, 2, 3], "at_the_highest_saddle": "Nearest to the guest are 1 Te at 2.39 Å and 2 Zn at 2.61 Å."}, "r2SCAN_as_relaxed_by_sites_in_the_supercell_eV": {"64": 0.56, "128": 0.72, "64, for the larger cell's form and saddle": 0.56}, "structures": {"about": "The cells are the host's r²SCAN ones. The atoms are those within 4.5 Å of the guest, in Å from it, as r²SCAN relaxed them. The saddle needn't lie beside the lowest form.", "space_group": "F-43m (216)", "conventional_cell_ang": [[6.114, 0.0, 0.0], [0.0, 6.114, 0.0], [0.0, 0.0, 6.114]], "supercell_ang": [[0.0, 12.227, 12.227], [12.227, 0.0, 12.227], [12.227, 12.227, 0.0]], "lowest_form": ["Cl 0.00 0.00 0.00", "Zn 2.00 0.85 0.85", "Te -0.20 -1.77 -1.77", "Te 0.15 2.20 2.20", "Zn -1.57 -2.89 0.38", "Zn -1.56 0.38 -2.89", "Te -2.87 1.89 -1.13", "Te -2.87 -1.13 1.89", "Zn -1.38 0.43 3.48", "Zn -1.38 3.48 0.43", "Te 3.22 2.00 -1.11", "Te 3.23 -1.11 2.00", "Zn 2.02 -2.75 -2.76", "Zn -4.44 0.40 0.40"], "highest_saddle": ["Cl 0.00 0.00 0.00", "Te 2.39 0.02 0.02", "Zn -0.39 1.84 -1.81", "Zn -0.39 -1.81 1.84", "Te -1.63 -0.01 -3.15", "Te -1.63 -3.15 -0.01", "Te -1.63 3.17 0.04", "Te -1.63 0.04 3.18", "Zn -3.10 -1.52 -1.52", "Zn -3.10 1.55 1.55", "Zn 3.31 -1.73 -1.73", "Zn 3.30 1.77 1.77"]}, "notes_on_the_results": {"doubts": ["The final single points moved r²SCAN's barrier by -0.15 eV, so it depends on the k-points, or on which electronic state a run finds."]}, "warnings_in_any_run_including_those_set_aside": {"cutoff_below_recommended": "The cutoff of 420 eV is below the recommended 500 eV.", "lost_moment": "An atom or the cell lost its initial magnetic moment.", "neb_end_point": "The last end point has a residual force of 0.163 eV/Å, so the barrier from this end point is underestimated."}, "run_times": ["a first look at one charge, with several r²SCAN relaxations side by side, in our DFT code (65 atoms): 967 s on 16 vCPUs (AMD EPYC).", "a stretch of the search, which is many r²SCAN relaxations and elastic bands, in our DFT code, 4 runs (65 to 129 atoms): 370 to 6,649 s each on 16 vCPUs (AMD EPYC).", "r²SCAN single point, in our DFT code, 2 runs (65 atoms): 119 s each on 16 vCPUs (AMD EPYC).", "r²SCAN single point, at the higher cutoff and on the finer mesh, in our DFT code, 4 runs (129 atoms): 230 to 248 s each on 16 vCPUs (AMD EPYC).", "relaxations in r²SCAN and then in HSE06, in our DFT code, 2 runs (65 atoms): 434 to 463 s each on 16 vCPUs (AMD EPYC).", "elastic bands in r²SCAN and then in HSE06, with their ends' relaxations, in our DFT code, 2 runs (65 atoms): 1,241 to 1,377 s each on 32 vCPUs (AMD EPYC).", "HSE06 single point, in our DFT code (65 atoms): 343 s on 16 vCPUs (AMD EPYC).", "r²SCAN single points that test a closed shell against spin-polarised states, in our DFT code (129 atoms): 483 s on 16 vCPUs (AMD EPYC).", "r²SCAN and HSE06 single points that test a closed shell against spin-polarised states, in our DFT code, 2 runs (65 atoms): 1,978 to 2,129 s each on 16 vCPUs (AMD EPYC)."]}